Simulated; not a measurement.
{"material": "amorphous SiO₂/largely crystalline HfO₂ with an oxide layer of 75% Ta and 25% Zr", "family": "dipole layers between amorphous silica and largely crystalline hafnia", "design": {"dopant": "Zr", "codopant": "Ta", "share": 75}, "added_cations_1e14_per_cm2": {"Ta": 5.44, "Zr": 1.81}, "method": "Learned potentials made this structure. NEP89 quenched the two films, and PET-MAD relaxed them, and then, with every mass set to 25 u, melted the middle of the stack at 5000 K, held it at 3200 K for 4.5 ps, cooled it to 1400 K in 9 ps and then to 100 K, and relaxed it. r²SCAN at 500 eV (PAW, Γ point, dipole correction) then relaxed it for up to 12 steps, towards 0.12 eV/Å. Atoms tagged 0 stayed where the potentials put them, and those tagged 2 moved as one body. The undoped stacks' and crystalline oxides' values were calculated beforehand in the DFT code, with the same PAW files. A threshold shift is the vacuum step of a blank, which is the same stack with a layer of HfO₂, less this stack's.", "check_against_measurements": "This method missed its check: for six elements, differences between mean shifts were 0.32 V off, where 0.25 was allowed and predicting no change gives 0.44. That supports a large change's direction, and not its size. The other quantities are unchecked. No measured shift was compared for Zr.", "limits": "There is no silicon channel, gate metal or fixed charge, and the layer was put at the interface by hand. The potentials have no explicit long-range electrostatics. PET-MAD's energies favour large dipoles more than r²SCAN's do, so it probably exaggerates differences between layers. The slab's free faces can set its gap. The melt's height is fixed by an assumed volume for each oxide, which the added thickness mostly repeats.", "note": "This is one small glass. Its step scatters from glass to glass by 0.6 to 1.2 V, depending on the layer, so only the mean of many is a prediction. A state's shares are as the DFT code divides it among the atoms, and another division would give other shares.", "zero_of_the_shifts": "The blank only adds HfO₂ to HfO₂, which should shift nothing, yet its vacuum step lies 0.26 ± 0.05 V from that of the stack with no layer, for an unknown cause. So the zero of these shifts is unsure by about that much, and those from the blank were mostly more negative than the measured ones. This layer's mean shift is negative from the blank and positive from the stack with no layer, so the calculation doesn't show which way it moves a threshold.", "threshold_shift_of_all_cells_V": {"mean": -0.092, "standard_error": 0.071, "cells": 126, "mean_from_the_stack_with_no_layer": 0.18}, "r2SCAN": {"vacuum_step_hafnia_less_silica_eV": -1.471, "slab_gap_eV": 3.929, "highest_filled_state_shares": {"Si": 0.0, "O": 0.95, "Hf": 0.04, "Ta": 0.01, "Zr": 0.0}, "lowest_empty_state_shares": {"Si": 0.0, "O": 0.35, "Hf": 0.09, "Ta": 0.56, "Zr": 0.0}, "threshold_shift_V": -0.055, "largest_force_left_eV_per_angstrom": 0.1, "dopants": {"Ta": {"effective_coordination_number": 4.84, "oxygen_bond_angstrom": 1.923, "share_of_its_oxygens_on_Si": 0.23, "share_of_its_oxygens_on_Hf": 0.65}, "Zr": {"effective_coordination_number": 5.16, "oxygen_bond_angstrom": 2.07, "share_of_its_oxygens_on_Si": 0.5, "share_of_its_oxygens_on_Hf": 0.4}}, "Si_O_Si_bridges": 43, "oxygens_on_one_Si": 10, "O_O_bonds": 0}, "structure_from_the_learned_potentials": {"cell_angstrom": [10.5, 10.5, 30.0], "elements": "Si Si O O Si O Si O Si Si O O O O O O Si O O Si O O Si O O O O O Si O O O O Si O O Si Si O O Si O Si Si O O Si Si O O O O O O Si O O O O O O O Si O O Si O Si Si O O Si O O O Hf Hf O Hf Hf O Hf Hf O O O O O O Hf O O O O O O O O O Hf Hf O O O Hf Hf O O O Hf O O O O Hf O Hf O O Hf Hf O Hf Hf Hf Hf O O O O O Hf O Hf O O O O O Hf O O O Hf Ta Zr O O Ta O Zr Ta O O O O O O Ta O O O Ta O O O Ta O O O O", "tags": "101011110001111000100001101100000001100111100011101010011100011000010001112212221112122122111221222121121112122221211122121121211122221121211122111111111111111111111111111", "positions_angstrom": [[9.811, 4.779, 10.886], [3.743, 7.962, 6.441], [10.341, 7.821, 13.546], [6.683, 7.696, 8.336], [9.544, 7.018, 12.429], [1.216, 7.813, 9.752], [5.494, 9.721, 12.493], [2.703, 5.609, 9.47], [7.82, 4.75, 7.494], [2.595, 2.684, 7.77], [5.491, 1.182, 6.607], [0.954, 1.014, 10.946], [5.512, 6.176, 13.442], [6.153, 0.153, 13.693], [5.812, 10.178, 10.958], [7.615, 5.301, 9.012], [2.109, 6.927, 8.75], [10.08, 1.79, 8.607], [6.265, 6.62, 10.819], [6.416, 6.373, 9.221], [4.412, 10.348, 8.569], [3.906, 3.559, 8.09], [4.159, 0.345, 7.033], [7.713, 9.683, 17.179], [6.436, 8.44, 12.69], [9.396, 4.462, 7.331], [2.996, 5.558, 12.526], [3.887, 1.212, 10.708], [6.806, 7.455, 6.724], [1.114, 6.364, 7.618], [6.284, 1.548, 9.104], [2.072, 2.208, 9.207], [2.573, 7.153, 5.589], [4.028, 4.717, 9.211], [5.128, 5.672, 8.558], [0.145, 3.491, 10.44], [10.108, 7.501, 9.682], [6.64, 1.864, 7.538], [7.368, 5.939, 6.469], [10.374, 5.652, 12.144], [8.186, 2.693, 12.149], [8.391, 4.151, 11.424], [10.225, 8.896, 14.731], [9.496, 8.738, 6.796], [3.752, 9.564, 6.141], [1.523, 3.654, 7.097], [2.381, 1.797, 10.728], [10.256, 1.916, 10.232], [4.428, 4.161, 10.676], [0.493, 5.216, 5.401], [8.06, 6.539, 12.876], [6.892, 3.44, 7.261], [0.982, 9.881, 14.656], [9.544, 8.254, 8.357], [1.056, 6.641, 6.026], [9.909, 5.882, 9.687], [9.427, 7.963, 11.084], [8.918, 1.635, 11.124], [3.296, 7.754, 8.005], [2.926, 1.389, 6.88], [8.011, 1.134, 7.141], [8.752, 9.593, 14.663], [3.564, 4.093, 12.067], [10.473, 7.84, 5.844], [5.292, 7.533, 6.108], [9.605, 1.288, 7.113], [10.063, 10.273, 6.731], [5.13, 0.602, 9.83], [0.107, 3.94, 6.393], [7.954, 8.522, 6.254], [10.096, 2.412, 6.004], [6.545, 6.873, 12.411], [3.418, 5.951, 20.665], [4.351, 5.793, 16.251], [2.013, 4.14, 22.782], [8.732, 0.639, 24.164], [6.509, 2.468, 17.564], [4.731, 7.645, 22.588], [3.486, 0.642, 24.173], [6.146, 2.391, 23.063], [0.048, 7.16, 18.756], [2.469, 9.737, 18.726], [1.987, 2.441, 19.164], [9.983, 4.144, 22.578], [8.863, 2.227, 20.037], [9.982, 0.642, 22.581], [4.782, 2.395, 24.54], [5.922, 9.47, 20.901], [4.731, 0.645, 22.586], [0.899, 5.892, 23.063], [0.664, 4.119, 19.148], [5.436, 6.61, 18.538], [6.255, 4.037, 18.888], [9.98, 7.643, 22.578], [2.012, 7.643, 22.783], [8.697, 9.722, 20.158], [10.03, 2.394, 24.538], [7.59, 9.392, 24.587], [7.589, 5.887, 24.592], [6.995, 9.568, 19.046], [6.146, 9.392, 23.065], [8.422, 5.775, 17.673], [1.457, 5.676, 17.192], [2.339, 2.392, 24.599], [9.637, 7.715, 20.488], [10.052, 0.627, 20.473], [2.595, 4.539, 14.984], [2.34, 9.392, 24.598], [0.545, 9.221, 20.888], [3.484, 7.642, 24.175], [7.261, 0.641, 22.772], [4.732, 4.149, 22.588], [2.011, 0.642, 22.785], [7.717, 7.664, 19.479], [0.899, 2.391, 23.067], [5.835, 2.466, 21.022], [4.355, 7.73, 16.986], [5.974, 5.883, 20.891], [10.031, 9.388, 24.538], [8.735, 7.638, 24.164], [9.758, 3.895, 20.528], [7.588, 2.389, 24.587], [4.703, 0.829, 20.455], [4.512, 7.719, 20.308], [0.898, 9.391, 23.066], [1.837, 5.892, 19.35], [7.262, 4.142, 22.773], [3.023, 9.347, 16.77], [6.541, 1.189, 15.89], [3.405, 2.551, 20.62], [7.258, 7.639, 22.78], [3.484, 4.141, 24.174], [10.03, 5.889, 24.535], [8.734, 4.139, 24.162], [0.606, 6.046, 20.967], [3.277, 4.327, 18.735], [4.781, 5.892, 24.55], [3.805, 1.097, 14.655], [2.338, 5.892, 24.594], [4.68, 4.181, 20.462], [2.913, 7.601, 18.744], [8.576, 5.512, 20.381], [4.783, 9.394, 24.544], [6.144, 5.889, 23.071], [7.04, 9.897, 15.446], [2.988, 9.834, 14.661], [5.683, 8.63, 15.719], [6.224, 1.006, 18.884], [8.601, 3.614, 15.262], [10.238, 7.956, 16.102], [5.479, 2.18, 14.217], [3.181, 4.051, 16.693], [9.696, 5.137, 15.499], [1.984, 2.714, 17.129], [6.832, 3.839, 15.035], [0.761, 2.339, 20.974], [4.455, 3.7, 13.362], [8.445, 2.758, 16.921], [3.787, 5.926, 14.246], [3.39, 9.491, 20.511], [6.681, 2.38, 12.541], [3.247, 7.607, 14.801], [10.197, 6.317, 16.975], [3.953, 9.486, 12.883], [9.014, 2.733, 13.64], [2.422, 2.978, 11.828], [7.118, 5.849, 19.096], [0.923, 0.598, 18.945], [3.481, 0.934, 18.766], [4.78, 3.02, 16.579], [5.097, 8.955, 18.538]]}, "structure_after_r2SCAN": {"cell_angstrom": [10.5, 10.5, 30.0], "elements": "Si Si O O Si O Si O Si Si O O O O O O Si O O Si O O Si O O O O O Si O O O O Si O O Si Si O O Si O Si Si O O Si Si O O O O O O Si O O O O O O O Si O O Si O Si Si O O Si O O O Hf Hf O Hf Hf O Hf Hf O O O O O O Hf O O O O O O O O O Hf Hf O O O Hf Hf O O O Hf O O O O Hf O Hf O O Hf Hf O Hf Hf Hf Hf O O O O O Hf O Hf O O O O O Hf O O O Hf Ta Zr O O Ta O Zr Ta O O O O O O Ta O O O Ta O O O Ta O O O O", "tags": "101011110001111000100001101100000001100111100011101010011100011000010001112212221112122122111221222121121112122221211122121121211122221121211122111111111111111111111111111", "positions_angstrom": [[9.881, 4.819, 10.838], [3.743, 7.962, 6.441], [10.564, 7.898, 13.403], [6.683, 7.696, 8.336], [9.664, 7.062, 12.387], [1.236, 7.832, 9.748], [5.594, 9.775, 12.432], [2.698, 5.6, 9.466], [7.82, 4.75, 7.494], [2.595, 2.684, 7.77], [5.491, 1.182, 6.607], [0.983, 1.07, 10.977], [5.624, 6.319, 13.379], [6.227, 0.292, 13.56], [5.859, 10.179, 10.887], [7.615, 5.301, 9.012], [2.109, 6.927, 8.75], [10.08, 1.79, 8.607], [6.353, 6.68, 10.815], [6.416, 6.373, 9.221], [4.412, 10.348, 8.569], [3.906, 3.559, 8.09], [4.159, 0.345, 7.033], [7.998, 9.905, 16.915], [6.619, 8.553, 12.653], [9.396, 4.462, 7.331], [3.105, 5.678, 12.394], [3.911, 1.238, 10.709], [6.806, 7.455, 6.724], [1.114, 6.364, 7.618], [6.284, 1.548, 9.104], [2.072, 2.208, 9.207], [2.573, 7.153, 5.589], [4.028, 4.717, 9.211], [5.128, 5.672, 8.558], [0.196, 3.516, 10.408], [10.13, 7.519, 9.66], [6.64, 1.864, 7.538], [7.368, 5.939, 6.469], [10.475, 5.69, 12.083], [8.258, 2.788, 12.101], [8.451, 4.237, 11.37], [10.377, 9.034, 14.522], [9.496, 8.738, 6.796], [3.752, 9.564, 6.141], [1.523, 3.654, 7.097], [2.411, 1.846, 10.739], [10.29, 1.943, 10.22], [4.486, 4.163, 10.65], [0.493, 5.216, 5.401], [8.19, 6.61, 12.903], [6.892, 3.44, 7.261], [1.098, 10.064, 14.468], [9.544, 8.254, 8.357], [1.056, 6.641, 6.026], [9.941, 5.906, 9.637], [9.444, 7.986, 11.048], [8.934, 1.693, 11.087], [3.296, 7.754, 8.005], [2.926, 1.389, 6.88], [8.011, 1.134, 7.141], [8.904, 9.7, 14.365], [3.631, 4.17, 12.041], [10.473, 7.84, 5.844], [5.292, 7.533, 6.108], [9.605, 1.288, 7.113], [10.063, 10.273, 6.731], [5.131, 0.614, 9.812], [0.107, 3.94, 6.393], [7.954, 8.522, 6.254], [10.096, 2.412, 6.004], [6.696, 6.977, 12.379], [3.726, 6.162, 20.418], [4.552, 5.961, 16.04], [2.334, 4.409, 22.489], [9.054, 0.908, 23.871], [6.81, 2.739, 17.257], [5.053, 7.914, 22.295], [3.807, 0.91, 23.88], [6.468, 2.66, 22.77], [0.342, 7.396, 18.509], [2.562, 9.923, 18.64], [2.232, 2.661, 18.912], [10.305, 4.412, 22.284], [9.103, 2.521, 19.819], [10.304, 0.911, 22.288], [5.103, 2.664, 24.247], [6.232, 9.734, 20.629], [5.053, 0.914, 22.292], [1.221, 6.16, 22.77], [0.912, 4.38, 18.865], [5.675, 6.799, 18.289], [6.544, 4.281, 18.593], [10.302, 7.912, 22.285], [2.334, 7.912, 22.49], [8.96, 9.949, 19.949], [10.352, 2.663, 24.245], [7.912, 9.661, 24.294], [7.911, 6.156, 24.299], [7.269, 9.834, 18.771], [6.468, 9.66, 22.772], [8.734, 5.894, 17.454], [1.78, 5.929, 16.971], [2.661, 2.661, 24.306], [9.906, 7.97, 20.196], [10.256, 0.922, 20.193], [2.68, 4.765, 14.823], [2.662, 9.661, 24.305], [0.898, 9.478, 20.504], [3.806, 7.91, 23.882], [7.583, 0.91, 22.479], [5.053, 4.418, 22.295], [2.333, 0.91, 22.492], [8.021, 7.92, 19.099], [1.221, 2.66, 22.774], [6.131, 2.716, 20.727], [4.539, 7.924, 16.813], [6.293, 6.142, 20.615], [10.353, 9.657, 24.245], [9.057, 7.907, 23.871], [10.032, 4.189, 20.259], [7.91, 2.658, 24.294], [4.976, 1.072, 20.164], [4.813, 7.96, 20.066], [1.22, 9.66, 22.773], [2.137, 6.117, 19.115], [7.584, 4.41, 22.48], [3.184, 9.565, 16.663], [6.79, 1.361, 15.677], [3.697, 2.801, 20.344], [7.58, 7.908, 22.487], [3.806, 4.41, 23.881], [10.352, 6.158, 24.242], [9.056, 4.408, 23.87], [0.898, 6.282, 20.701], [3.541, 4.532, 18.481], [5.103, 6.161, 24.256], [3.899, 1.256, 14.479], [2.66, 6.161, 24.301], [4.978, 4.407, 20.175], [3.179, 7.837, 18.566], [8.86, 5.821, 20.147], [5.105, 9.663, 24.251], [6.466, 6.158, 22.778], [7.235, 10.046, 15.216], [3.087, 9.988, 14.578], [5.881, 8.797, 15.559], [6.454, 1.262, 18.567], [8.908, 3.76, 15.153], [10.392, 8.147, 15.914], [5.564, 2.313, 14.163], [3.401, 4.245, 16.469], [10.05, 5.277, 15.301], [2.185, 2.926, 16.894], [7.123, 4.027, 15.151], [1.031, 2.607, 20.689], [4.552, 3.86, 13.331], [8.817, 2.831, 16.765], [3.874, 6.143, 14.104], [3.694, 9.715, 20.299], [6.755, 2.542, 12.519], [3.345, 7.805, 14.756], [10.484, 6.489, 16.75], [4.066, 9.514, 12.831], [9.152, 2.824, 13.532], [2.486, 3.044, 11.829], [7.393, 6.104, 18.844], [1.081, 0.892, 18.659], [3.634, 1.096, 18.576], [4.978, 3.165, 16.297], [5.421, 9.139, 18.306]]}, "run_times": ["melt and quench of 2 cells with the learned potential PET-MAD, 64 runs (171 atoms): 2,105 to 7,622 s each on 4 vCPUs (AMD EPYC, Intel Xeon).", "r²SCAN relaxation, 127 runs (171 atoms): 131 to 678 s each on 16 vCPUs (AMD EPYC, Intel Xeon).", "HSE06 single point, 4 runs (171 atoms): 549 to 724 s each on 16 vCPUs (AMD EPYC)."]}